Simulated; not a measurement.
{"series": "X–H → bare X + H on a nearby anion (X is the site's own atom), at the dangling bond that H102 leaves in a stack of HfO₂/SiO₂ on Si(001), and in stacks of the same bonding, by the channel's share of Ge", "what_changes": "the channel's share of Ge", "about": "These values are gathered from the members' own records, and the series may have further members that aren't given here. A pair of members is compared in the methods that have both. The methods disagree on it if two put it in opposite orders, each by more than any stated margin, and it's otherwise too close to tell if one is within that margin. Signs are counted likewise. A percentage is null where the mean size is within the margin. Agreement between methods doesn't show that they're right.", "quantities": [{"quantity": "the barrier from the start, in eV", "methods_and_checks": ["Plane-wave PAW DFT, with waves that fade out about a cutoff of 510 eV and end at 561, the one k-point (¼, ¼, ¼) and 0.01 eV of Gaussian smearing. A learned potential proposed each route, and r²SCAN and HSE06 each relaxed its ends and its elastic band, unless a member's note says otherwise. The other hybrids are single points on HSE06's path, and the other functionals on r²SCAN's. Each member has its own lowest route, so the partner atoms can differ, as well as what the series changes. A route has a start and an end. Each is this route's own local minimum, with the reactants or the products side by side, and their lowest form can lie well under it. Against 10 measured activation energies of H₂'s reaction with dangling bonds and of the H's loss, with zero-point terms, HSE06 was 0.35 eV off on average (16% of their size). That missed our marks, but beat predicting no change between like cases. The others' mean misses were: HISS 0.36 eV (17%), r²SCAN 0.39 eV (18%). At the Si and Ge of a channel, its barriers counted from H₂ in the gas were on average 0.33 eV too low (21%), and its energies to free an H atom 0.48 eV too high (18%). Some of the measured barriers count from H₂ dissolved in the oxide, which could move that first error by 0.1 eV (6%) either way. Those are all in Si, SiGe, SiC or SiO₂, and no other material's, passivant's or step's energy was checked."], "members": [{"member": "0%: a dangling bond on Si, backed by two Si and one O, with Si", "note": "In r²SCAN another route's end, with the products placed otherwise, lies 0.75 eV under this one's, so the barrier from there is that much higher.", "HSE06": 3.28, "HISS": 3.52, "r²SCAN": 3.32, "RPBE": 3.05}, {"member": "25%: a dangling bond on Si, backed by one Ge, one O and one Si, with Si₀.₇₅Ge₀.₂₅", "note": "In r²SCAN another route's end, with the products placed otherwise, lies 0.76 eV under this one's, so the barrier from there is that much higher.", "HSE06": 3.31, "HISS": 3.55, "r²SCAN": 3.36, "RPBE": 3.08}], "agreement": {"margin": 0.05, "all methods": {"on_each_member's_sign": {"agree": 2, "disagree": 0}, "on_each_pair's_order": {"agree": 0, "disagree": 0, "too_close_to_tell": 1}}, "HISS against HSE06": {"on_each_member's_sign": {"agree": 2, "disagree": 0}, "on_each_pair's_order": {"agree": 0, "disagree": 0, "too_close_to_tell": 1}, "mean_difference": 0.24, "mean_absolute_difference_as_percent_of_the_mean_size": 7.3, "mean_absolute_difference_in_changes_between_members_as_percent_of_their_mean_size": null}, "r²SCAN against HSE06": {"on_each_member's_sign": {"agree": 2, "disagree": 0}, "on_each_pair's_order": {"agree": 0, "disagree": 0, "too_close_to_tell": 1}, "mean_difference": 0.045, "mean_absolute_difference_as_percent_of_the_mean_size": 1.4, "mean_absolute_difference_in_changes_between_members_as_percent_of_their_mean_size": null}, "RPBE against HSE06": {"on_each_member's_sign": {"agree": 2, "disagree": 0}, "on_each_pair's_order": {"agree": 0, "disagree": 0, "too_close_to_tell": 1}, "mean_difference": -0.23, "mean_absolute_difference_as_percent_of_the_mean_size": 7.0, "mean_absolute_difference_in_changes_between_members_as_percent_of_their_mean_size": null}}}, {"quantity": "the reverse barrier, in eV", "methods_and_checks": ["Plane-wave PAW DFT, with waves that fade out about a cutoff of 510 eV and end at 561, the one k-point (¼, ¼, ¼) and 0.01 eV of Gaussian smearing. A learned potential proposed each route, and r²SCAN and HSE06 each relaxed its ends and its elastic band, unless a member's note says otherwise. The other hybrids are single points on HSE06's path, and the other functionals on r²SCAN's. Each member has its own lowest route, so the partner atoms can differ, as well as what the series changes. A route has a start and an end. Each is this route's own local minimum, with the reactants or the products side by side, and their lowest form can lie well under it. Against 10 measured activation energies of H₂'s reaction with dangling bonds and of the H's loss, with zero-point terms, HSE06 was 0.35 eV off on average (16% of their size). That missed our marks, but beat predicting no change between like cases. The others' mean misses were: HISS 0.36 eV (17%), r²SCAN 0.39 eV (18%). At the Si and Ge of a channel, its barriers counted from H₂ in the gas were on average 0.33 eV too low (21%), and its energies to free an H atom 0.48 eV too high (18%). Some of the measured barriers count from H₂ dissolved in the oxide, which could move that first error by 0.1 eV (6%) either way. Those are all in Si, SiGe, SiC or SiO₂, and no other material's, passivant's or step's energy was checked."], "members": [{"member": "0%: a dangling bond on Si, backed by two Si and one O, with Si", "note": "In r²SCAN another route's end, with the products placed otherwise, lies 0.75 eV under this one's, so the barrier from there is that much higher.", "HSE06": 0.14, "HISS": 0.1, "r²SCAN": 0.18, "RPBE": 0.23}, {"member": "25%: a dangling bond on Si, backed by one Ge, one O and one Si, with Si₀.₇₅Ge₀.₂₅", "note": "In r²SCAN another route's end, with the products placed otherwise, lies 0.76 eV under this one's, so the barrier from there is that much higher.", "HSE06": 0.13, "HISS": 0.1, "r²SCAN": 0.17, "RPBE": 0.22}], "agreement": {"margin": 0.05, "all methods": {"on_each_member's_sign": {"agree": 2, "disagree": 0}, "on_each_pair's_order": {"agree": 0, "disagree": 0, "too_close_to_tell": 1}}, "HISS against HSE06": {"on_each_member's_sign": {"agree": 2, "disagree": 0}, "on_each_pair's_order": {"agree": 0, "disagree": 0, "too_close_to_tell": 1}, "mean_difference": -0.035, "mean_absolute_difference_as_percent_of_the_mean_size": 25.9, "mean_absolute_difference_in_changes_between_members_as_percent_of_their_mean_size": null}, "r²SCAN against HSE06": {"on_each_member's_sign": {"agree": 2, "disagree": 0}, "on_each_pair's_order": {"agree": 0, "disagree": 0, "too_close_to_tell": 1}, "mean_difference": 0.04, "mean_absolute_difference_as_percent_of_the_mean_size": 29.6, "mean_absolute_difference_in_changes_between_members_as_percent_of_their_mean_size": null}, "RPBE against HSE06": {"on_each_member's_sign": {"agree": 2, "disagree": 0}, "on_each_pair's_order": {"agree": 0, "disagree": 0, "too_close_to_tell": 1}, "mean_difference": 0.09, "mean_absolute_difference_as_percent_of_the_mean_size": 66.7, "mean_absolute_difference_in_changes_between_members_as_percent_of_their_mean_size": null}}}, {"quantity": "the reaction energy, in eV", "methods_and_checks": ["Plane-wave PAW DFT, with waves that fade out about a cutoff of 510 eV and end at 561, the one k-point (¼, ¼, ¼) and 0.01 eV of Gaussian smearing. A learned potential proposed each route, and r²SCAN and HSE06 each relaxed its ends and its elastic band, unless a member's note says otherwise. The other hybrids are single points on HSE06's path, and the other functionals on r²SCAN's. Each member has its own lowest route, so the partner atoms can differ, as well as what the series changes. A route has a start and an end. Each is this route's own local minimum, with the reactants or the products side by side, and their lowest form can lie well under it. Against 10 measured activation energies of H₂'s reaction with dangling bonds and of the H's loss, with zero-point terms, HSE06 was 0.35 eV off on average (16% of their size). That missed our marks, but beat predicting no change between like cases. The others' mean misses were: HISS 0.36 eV (17%), r²SCAN 0.39 eV (18%). At the Si and Ge of a channel, its barriers counted from H₂ in the gas were on average 0.33 eV too low (21%), and its energies to free an H atom 0.48 eV too high (18%). Some of the measured barriers count from H₂ dissolved in the oxide, which could move that first error by 0.1 eV (6%) either way. Those are all in Si, SiGe, SiC or SiO₂, and no other material's, passivant's or step's energy was checked."], "members": [{"member": "0%: a dangling bond on Si, backed by two Si and one O, with Si", "note": "In r²SCAN another route's end, with the products placed otherwise, lies 0.75 eV under this one's, so the barrier from there is that much higher.", "HSE06": 3.14, "HISS": 3.42, "r²SCAN": 3.14, "RPBE": 2.82}, {"member": "25%: a dangling bond on Si, backed by one Ge, one O and one Si, with Si₀.₇₅Ge₀.₂₅", "note": "In r²SCAN another route's end, with the products placed otherwise, lies 0.76 eV under this one's, so the barrier from there is that much higher.", "HSE06": 3.18, "HISS": 3.45, "r²SCAN": 3.19, "RPBE": 2.86}], "agreement": {"margin": 0.05, "all methods": {"on_each_member's_sign": {"agree": 2, "disagree": 0}, "on_each_pair's_order": {"agree": 0, "disagree": 0, "too_close_to_tell": 1}}, "HISS against HSE06": {"on_each_member's_sign": {"agree": 2, "disagree": 0}, "on_each_pair's_order": {"agree": 0, "disagree": 0, "too_close_to_tell": 1}, "mean_difference": 0.275, "mean_absolute_difference_as_percent_of_the_mean_size": 8.7, "mean_absolute_difference_in_changes_between_members_as_percent_of_their_mean_size": null}, "r²SCAN against HSE06": {"on_each_member's_sign": {"agree": 2, "disagree": 0}, "on_each_pair's_order": {"agree": 0, "disagree": 0, "too_close_to_tell": 1}, "mean_difference": 0.005, "mean_absolute_difference_as_percent_of_the_mean_size": 0.2, "mean_absolute_difference_in_changes_between_members_as_percent_of_their_mean_size": null}, "RPBE against HSE06": {"on_each_member's_sign": {"agree": 2, "disagree": 0}, "on_each_pair's_order": {"agree": 0, "disagree": 0, "too_close_to_tell": 1}, "mean_difference": -0.32, "mean_absolute_difference_as_percent_of_the_mean_size": 10.1, "mean_absolute_difference_in_changes_between_members_as_percent_of_their_mean_size": null}}}, {"quantity": "the top's height over the separated reactants, with the site neutral, any molecule in the gas and any carrier at the band edge of the material that each member names, in eV", "methods_and_checks": ["Plane-wave PAW DFT, with waves that fade out about a cutoff of 510 eV and end at 561, the one k-point (¼, ¼, ¼) and 0.01 eV of Gaussian smearing. A learned potential proposed each route, and r²SCAN and HSE06 each relaxed its ends and its elastic band, unless a member's note says otherwise. The other hybrids are single points on HSE06's path, and the other functionals on r²SCAN's. Each member has its own lowest route, so the partner atoms can differ, as well as what the series changes. A route has a start and an end. Each is this route's own local minimum, with the reactants or the products side by side, and their lowest form can lie well under it. Against 10 measured activation energies of H₂'s reaction with dangling bonds and of the H's loss, with zero-point terms, HSE06 was 0.35 eV off on average (16% of their size). That missed our marks, but beat predicting no change between like cases. The others' mean misses were: HISS 0.36 eV (17%), r²SCAN 0.39 eV (18%). At the Si and Ge of a channel, its barriers counted from H₂ in the gas were on average 0.33 eV too low (21%), and its energies to free an H atom 0.48 eV too high (18%). Some of the measured barriers count from H₂ dissolved in the oxide, which could move that first error by 0.1 eV (6%) either way. Those are all in Si, SiGe, SiC or SiO₂, and no other material's, passivant's or step's energy was checked."], "members": [{"member": "0%: a dangling bond on Si, backed by two Si and one O, with Si", "note": "In r²SCAN another route's end, with the products placed otherwise, lies 0.75 eV under this one's, so the barrier from there is that much higher.", "HSE06": 3.28, "HISS": 3.51, "r²SCAN": 3.32, "RPBE": 3.05}, {"member": "25%: a dangling bond on Si, backed by one Ge, one O and one Si, with Si₀.₇₅Ge₀.₂₅", "note": "In r²SCAN another route's end, with the products placed otherwise, lies 0.76 eV under this one's, so the barrier from there is that much higher.", "HSE06": 3.31, "HISS": 3.55, "r²SCAN": 3.36, "RPBE": 3.08}], "agreement": {"margin": 0.05, "all methods": {"on_each_member's_sign": {"agree": 2, "disagree": 0}, "on_each_pair's_order": {"agree": 0, "disagree": 0, "too_close_to_tell": 1}}, "HISS against HSE06": {"on_each_member's_sign": {"agree": 2, "disagree": 0}, "on_each_pair's_order": {"agree": 0, "disagree": 0, "too_close_to_tell": 1}, "mean_difference": 0.235, "mean_absolute_difference_as_percent_of_the_mean_size": 7.1, "mean_absolute_difference_in_changes_between_members_as_percent_of_their_mean_size": null}, "r²SCAN against HSE06": {"on_each_member's_sign": {"agree": 2, "disagree": 0}, "on_each_pair's_order": {"agree": 0, "disagree": 0, "too_close_to_tell": 1}, "mean_difference": 0.045, "mean_absolute_difference_as_percent_of_the_mean_size": 1.4, "mean_absolute_difference_in_changes_between_members_as_percent_of_their_mean_size": null}, "RPBE against HSE06": {"on_each_member's_sign": {"agree": 2, "disagree": 0}, "on_each_pair's_order": {"agree": 0, "disagree": 0, "too_close_to_tell": 1}, "mean_difference": -0.23, "mean_absolute_difference_as_percent_of_the_mean_size": 7.0, "mean_absolute_difference_in_changes_between_members_as_percent_of_their_mean_size": null}}}]}